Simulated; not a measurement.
{"formula": "Na3WN3", "space_group": "Cc", "property": "relaxed structure and formation energy", "method": {"name": "r²SCAN", "program": "dft", "known_error": "On compounds other than oxides and halides in our tests, it missed measured formation enthalpies by 0.06 eV per atom and volumes by 1.6% on average. Its competing phases and elements may have used any of our builds. Put on one zero, their energies agreed within 0.13 meV per atom in nine of ten, but about one magnetic run in fifty ended in another state."}, "notes": ["The values with spin–orbit coupling rest on a further run, with no atom moved. All the others leave it out.", "The hull is built from a list of measured and predicted phases of these elements, in the same method. Most of those were relaxed by a learned potential and then loosely by DFT, which in a few left the potential's cell as it was.", "In our tests the cohesive energies of 22 transition metals missed by 0.4 eV per atom on average, and a compound carries its elements' errors in proportion.", "A label such as Na1 counts that element's sites, in the structure's order.", "The formation energy is relative to bcc Na, bcc W and N₂ molecules.", "Our list of phases has no other structure of this formula, so none was compared.", "The gap in r²SCAN is typically 20 to 30% too narrow, by our tests."], "structure": {"cell": {"a": 13.655, "b": 11.001, "c": 6.361, "beta": 117.06}, "sites": [["Na", "4a", 0, 0.0219, 0], ["Na", "4a", 0.0185, 0.4859, 0.4373], ["Na", "4a", 0.1322, 0.2894, 0.8983], ["Na", "4a", 0.2524, 0.0359, 0.9682], ["Na", "4a", 0.2607, 0.4822, 0.6758], ["Na", "4a", 0.3719, 0.2354, 0.3972], ["W", "4a", 0.1368, 0.2375, 0.3721], ["W", "4a", 0.3891, 0.2598, 0.9407], ["N", "4a", 0.1416, 0.392, 0.2753], ["N", "4a", 0.1748, 0.1337, 0.1984], ["N", "4a", 0.2423, 0.2225, 0.6985], ["N", "4a", 0.3806, 0.3892, 0.1085], ["N", "4a", 0.4372, 0.1301, 0.138], ["N", "4a", 0.4879, 0.3026, 0.8121]], "relaxed_in": "r²SCAN", "before_relaxation": {"source": "a measured one from the Crystallography Open Database", "space_group": "Cc", "cell": {"a": 13.81, "b": 10.983, "c": 6.395, "beta": 117.48}, "sites": [["Na", "4a", 0, 0.013, 0], ["Na", "4a", 0.0114, 0.483, 0.429], ["Na", "4a", 0.1259, 0.2809, 0.885], ["Na", "4a", 0.2496, 0.026, 0.994], ["Na", "4a", 0.258, 0.483, 0.68], ["Na", "4a", 0.37, 0.248, 0.394], ["W", "4a", 0.133, 0.2376, 0.365], ["W", "4a", 0.3831, 0.2506, 0.9338], ["N", "4a", 0.135, 0.394, 0.265], ["N", "4a", 0.164, 0.127, 0.205], ["N", "4a", 0.236, 0.219, 0.688], ["N", "4a", 0.379, 0.39, 0.112], ["N", "4a", 0.425, 0.128, 0.152], ["N", "4a", 0.487, 0.293, 0.819]]}}, "values": {"formation_energy_eV_per_atom": -0.609, "energy_above_hull_meV_per_atom": 0, "cohesive_energy_eV_per_atom": 4.26, "band_gap_eV": 2.18, "gap_is_direct": true, "least_direct_gap_eV": 2.18, "density_g_per_cm3": 4.6, "volume_Å3_per_atom": 15.19, "magnetic_order": "none", "formation_energy_with_spin_orbit_eV_per_atom": -0.601, "band_gap_with_spin_orbit_eV": 2.15, "least_direct_gap_with_spin_orbit_eV": 2.15, "dimensions_of_bonding": 3, "is_polar": true, "nearest_neighbours_Å": {"W–N": 1.81, "Na–N": 2.34}, "neighbours": {"Na1 and Na5": "5 N at 2.35 to 2.88 Å [more N from 3.44 Å]", "Na2": "5 N (4 at 2.34 to 2.56 and 1 at 3.25 Å), 4 Na (1 at 2.95, 1 at 2.99 and 2 at 3.20 Å) and 2 W at 3.23 and 3.29 Å", "Na3": "5 N (4 at 2.43 to 2.60 and 1 at 3.22 Å), 3 Na (1 at 2.99, 1 at 3.11 and 1 at 3.16 Å) and 1 W at 3.04 Å [1 more N at 3.48 Å]", "Na4": "5 N (4 at 2.42 to 2.64 and 1 at 3.23 Å), 1 W at 3.14 Å and 1 Na at 3.16 Å", "Na6": "5 N (4 at 2.49 to 2.64 and 1 at 3.15 Å), 2 W at 3.03 and 3.14 Å and 1 Na at 3.10 Å [1 more N at 3.35 Å]", "W1 and W2": "4 N at 1.81 to 1.94 Å [WN₄ tetrahedron]", "N1, N2 and N5": "1 W at 1.81 to 1.82 Å and 5 Na at 2.34 to 2.64 Å", "N3": "2 W at 1.92 and 1.94 Å (147° apart) and 5 Na at 2.48 to 3.23 Å", "N4": "1 W at 1.81 Å and 6 Na (5 at 2.35 to 2.68 and 1 at 3.22 Å)", "N6": "2 W at 1.93 and 1.94 Å (137° apart) and 4 Na (3 at 2.49 to 2.83 and 1 at 3.25 Å)"}, "shortest_distances_of_other_pairs_Å": {"W–W": 3.6}, "lowest_mixture_of_other_formulas": [{"formula": "Na15W7N19", "space_group": "P-1", "share_of_atoms": 0.651, "formation_energy_eV_per_atom": -0.603, "structure_is_from": "the Materials Project"}, {"formula": "Na6WN4", "space_group": "P6_3mc", "share_of_atoms": 0.349, "formation_energy_eV_per_atom": -0.449, "structure_is_by_analogy": true}], "energy_above_that_mixture_meV_per_atom": -59}, "measured": ["Measured at 293 K: a = 13.810 Å, b = 10.983 Å, c = 6.395 Å and β = 117.48° (European Journal of Solid State and Inorganic Chemistry 31, 105, 1994; COD 4030616). The relaxed volume is 1.1% smaller. In the measured cell, the relaxed fractional coordinates put every atom within 0.19 Å of its measured place.", "Measured: formation enthalpy -358.7 kJ/mol (high-temperature calorimetry).", "Measured: formation enthalpy -358.7 kJ/mol, or -0.5311 eV/atom (high-temperature calorimetry).", "Measured: volume 15.37 Å³/atom (293 K, diffraction)."], "notes_on_the_results": {"notes": ["DFT reaches this structure both by itself and after a learned potential has taken the relaxation's first steps. No distortion of lower symmetry was looked for, except any that an order of spins or orbitals brings, so the crystal may be unstable against one.", "Through its 5 N, each Na shares edges with 4 to 6 Na and 2 to 3 W, and corners with 10 to 12 Na (Na–N–Na 81 to 174°) and 1 to 3 W. Through its 4 N, W1 shares edges with 6 Na, and corners with 7 Na and 2 W (W–N–W 137 to 147°). Through its 4 N, W2 shares edges with 7 Na, and corners with 6 Na and 2 W (W–N–W 137 to 147°).", "The relaxed crystal is itself among the listed phases, one from the Materials Project, and the Materials Project or the COD lists a sample in its space group.", "No moments survive from a start with parallel spins.", "The band gap is direct, at Γ."]}, "run_times": {"relaxation_and_ground_state": ["The learned potential PET-MAD, first guess at the structure, which DFT may not use (28 atoms): 14 s on 4 vCPUs (AMD EPYC).", "r²SCAN single point, 3 runs (28 atoms): from 14 s (24 k-points, spin-polarised) to 20 s (96 k-points) on 16 vCPUs (AMD EPYC), summing to 50 s.", "r²SCAN single point (28 atoms, 18 k-points): 21 s on 4 vCPUs (AMD EPYC).", "r²SCAN relaxation, 2 runs (28 atoms, 6 steps): 16 s (18 k-points) and 22 s (24 k-points) on 16 vCPUs (AMD EPYC).", "r²SCAN single point with band energies (28 atoms, 24 k-points, bands at 67 k-points): 26 s on 16 vCPUs (AMD EPYC).", "r²SCAN single point with band energies (28 atoms, 24 k-points, bands at 5 k-points): 31 s on 4 vCPUs (AMD EPYC).", "r²SCAN+SOC single point with band energies (28 atoms, 18 k-points, bands at 11 k-points): 38 s on 16 vCPUs (AMD EPYC).", "Together these used 45 vCPU-minutes."]}}